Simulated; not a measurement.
{"property": "energy of a planar fault", "host": "Ir", "host_structure": "fcc", "fault": "inclusion of four hexagonally stacked layers on (1 1 1)", "series": ["The inclusion of four hexagonally stacked layers on (1 1 1) in fcc crystals", "Planar faults in fcc Ir"], "definition": "The energy is the excess over the perfect crystal, for each unit of the fault's area. The energy is the whole inclusion's, with both its faces.", "method": "r²SCAN, with plane waves and PAW, in a periodic cell of 13 atoms with no vacuum, and one fault in its 29 Å. The stacking defines the structure, so none was searched for. The atoms and the cell relaxed along the normal, keeping the threefold symmetry. The plane waves faded out smoothly about a cutoff of 570 eV, with Gaussian smearing of 0.2 eV, and energies are taken to zero width. It was relaxed on 22×22×2 k-points, and its energy is on 41×41×4. The DFT code's search for lower electronic states ran on each final structure, and included magnetic ones. PBEsol, RPBE and LDA repeated it as single points on r²SCAN's structures, at 330, 330 and 330 eV. The structures were scaled by 0.996 for PBEsol, 1.011 for RPBE and 0.991 for LDA, which brings the pure host to that functional's own volume. There is no spin–orbit coupling, and no vibration or temperature. Neighbours are listed out to 3.32 Å, or to 1.22 times the nearest one's distance if that is more.", "known_errors": "Against measured intrinsic faults in eight fcc metals, three of them from compilations, the median error was 7% (11 mJ/m²) in r²SCAN, 9% in PBEsol and 21% in RPBE. Other stackings weren't checked, nor any hcp metal but Co. Cells half as long again moved 14 faults' energies by 1.2 mJ/m² (0.5%) on average, and at most by 9 (2.5%). A metal's expansion is an estimate, corrected by the finer mesh's stress and a guessed stiffness, and can differ by 0.05 Å from its relaxed structure's.", "fault_energy_mJ_per_m2": {"r2SCAN": 937, "PBEsol": 828, "RPBE": 761, "LDA": 852}, "agreement": "The methods agree on the sign. They span 176, or 21% of their mean size.", "at_the_fault_r2SCAN": {"energy_for_each_cell_of_the_plane_meV": 374.4, "area_of_that_cell_ang2": 6.4, "on_the_coarser_mesh_mJ_per_m2": 921, "expansion_along_the_normal_ang": 0.01, "before_relaxing_mJ_per_m2": 942, "layers_by_cubic_or_hexagonal_stacking": "ccccchhhhcccc", "nearest_inequivalent_atoms": [{"element": "Ir", "height_ang": -3.34, "stacking": "hexagonal", "neighbours_ang": "9 Ir at 2.719, 3 Ir at 2.730", "bader_charge_e": -0.01}, {"element": "Ir", "height_ang": -1.11, "stacking": "hexagonal", "neighbours_ang": "9 Ir at 2.718, 3 Ir at 2.730", "bader_charge_e": 0.0}]}, "perfect_crystal_r2SCAN": {"space_group": "Fm-3m (225)", "unstrained_cell_to_which_the_indices_refer": {"a_ang": 3.845, "b_ang": 3.845, "c_ang": 3.845, "alpha": 90.0, "beta": 90.0, "gamma": 90.0}, "bulk_modulus_at_fixed_shape_and_sites_GPa": 377, "atoms": [{"element": "Ir", "neighbours_ang": "12 Ir at 2.719", "bader_charge_e": 0.0}]}, "structure_r2SCAN": {"space_group": "P-3m1 (164)", "cell_ang": [[2.719, 0.0, 0.0], [1.359, 2.355, 0.0], [0.0, 0.0, 28.873]], "atoms_ang": ["Ir 0.000 0.000 -0.006", "Ir 2.719 1.570 2.214", "Ir 1.359 0.785 4.433", "Ir 0.000 0.000 6.656", "Ir 2.719 1.570 8.869", "Ir 1.359 0.785 11.089", "Ir 2.719 1.570 13.322", "Ir 1.359 0.785 15.539", "Ir 2.719 1.570 17.772", "Ir 1.359 0.785 19.992", "Ir 0.000 0.000 22.205", "Ir 2.719 1.570 24.428", "Ir 1.359 0.785 26.647"]}, "run_times": ["r²SCAN relaxation of the perfect crystal, in the DFT code (1 atoms): 14 s on 8 vCPUs (AMD EPYC).", "r²SCAN relaxation of a fault, with single points of it and of the perfect crystal, in the DFT code (13 atoms): 474 s on 16 vCPUs (AMD EPYC).", "PBEsol search for the perfect crystal's volume, in the DFT code (1 atoms): 5 s on 8 vCPUs (AMD EPYC).", "PBEsol single points on r²SCAN's structures, in the DFT code (13 atoms): 122 s on 16 vCPUs (AMD EPYC).", "RPBE search for the perfect crystal's volume, in the DFT code (1 atoms): 4 s on 8 vCPUs (AMD EPYC).", "RPBE single points on r²SCAN's structures, in the DFT code (13 atoms): 100 s on 16 vCPUs (AMD EPYC).", "LDA search for the perfect crystal's volume, in the DFT code (1 atoms): 4 s on 8 vCPUs (AMD EPYC).", "LDA single points on r²SCAN's structures, in the DFT code (13 atoms): 94 s on 16 vCPUs (AMD EPYC)."]}